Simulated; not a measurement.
{"formula": "YAgS2", "space_group": "P-42_1m", "property": "effective masses", "method": {"name": "r²SCAN without spin–orbit coupling or phonons, as the bare bands' conductivity masses, averaged over each edge's carriers at 300 K", "program": "The DFT code and BoltzTraP2 26.3.1", "known_error": "In our tests against HSE06 with spin–orbit coupling, r²SCAN's mean masses were 8% off for the electrons of 12 semiconductors and 13% off for the holes of nine, which were mostly too light."}, "notes": ["A carrier's mass is the harmonic mean over directions.", "The distance to the next band is the least at one k-point, among the states within 0.1 eV of the edge.", "The remaining notes are on the crystal's structure and ground state.", "r²SCAN puts Cu's and Ag's filled d levels too high, so such a compound's gap is typically 0.6 to 1.1 eV too narrow, and can close."], "structure": {"cell": {"a": 6.545, "c": 4.093}, "sites": [["Ag", "2a", 0, 0, 0], ["Y", "2c", 0, 0.5, 0.2335], ["S", "4e", 0.2004, 0.7004, 0.7352]], "relaxed_in": "r²SCAN", "starting_structure": "a calculated one from the Open Quantum Materials Database"}, "values": {"electron_mass_mₑ": 0.53, "electron_masses_by_direction_mₑ": {"in the ab plane": 0.62, "along c": 0.4}, "electron_density_of_states_mass_mₑ": 0.51, "effective_density_of_conduction_states_at_300_K_per_cm3": 9.1e+18, "conduction_bottom_at": "Γ", "distance_to_the_next_conduction_band_eV": 0.19, "hole_mass_mₑ": 0.71, "hole_masses_by_direction_mₑ": {"in the ab plane": 0.72, "along c": 0.71}, "hole_density_of_states_mass_mₑ": 0.69, "effective_density_of_valence_states_at_300_K_per_cm3": 1.4e+19, "valence_top_at": "Γ", "distance_to_the_next_valence_band_eV": 0.46}, "ground_state": {"method": "r²SCAN", "program": "dft", "energy_above_hull_meV_per_atom": 0, "magnetic_order": "none"}, "run_times": {"this_property": ["r²SCAN single point with band energies, 4 runs (8 atoms, 48 k-points): from 12 s (bands at 34 k-points) to 29 s (bands at 168 k-points) on 4 vCPUs (AMD EPYC), summing to 72 s.", "r²SCAN single point with band energies, 2 runs (8 atoms, 48 k-points, bands at 320 k-points): 8 to 12 s each on 16 vCPUs (AMD EPYC).", "BoltzTraP2, band interpolation and Boltzmann transport (8 atoms, 4 bands, 330 irreducible k-points): 10 s on 4 vCPUs (Intel Xeon).", "Together these used 11 vCPU-minutes."]}}